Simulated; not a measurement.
{"formula": "BaIn2O4", "space_group": "P2_1/c", "property": "Seebeck coefficient against doping and temperature", "of": {"carriers": "holes"}, "method": {"name": "Boltzmann equation at a constant relaxation time, on r²SCAN's bands with spin–orbit coupling", "program": "The DFT code and BoltzTraP2 26.3.1", "known_error": "In our only tests with gaps over 1 eV in r²SCAN, on three oxides and TiCoSb, whose gaps reach 2.2 eV, it fell short of all 14 measured coefficients, typically by a third. Our checks add no k-points between the lines that a note describes, so a value can occasionally be off by several times what they show, above all where many bands cross near an edge, as in a supercell."}, "notes": ["Each mass is that of one parabolic band with as many holes and the same conductivity or Seebeck coefficient.", "While one sign of carrier conducts, the coefficient depends on how the relaxation time changes with energy, and not on its length. The second set of values has scattering in proportion to the density of states, which in doped crystals missed measurements by more, nearly always falling short, and sometimes had the wrong sign.", "The highest power factor is sought among the dopings of 10¹⁷ to 10²¹ per cm³ that give the coefficient the carriers' own sign, and leave the Fermi level within 0.5 eV of the gap.", "Doping only moves the Fermi level in the static crystal's bands, which is crude at 10²¹ per cm³. Phonon drag and polarons are left out, and whether the crystal can be so doped or so heated isn't calculated.", "The remaining notes are on the crystal's structure and ground state.", "The gap of an oxide of Zn, Cd, In or tetravalent Sn in r²SCAN is often half the real one."], "caution": "Some of these results are doubtful; see the notes after them.", "values": {"net_doping_per_cm3": [1e+18, 1e+19, 1e+20, 1e+21], "seebeck_coefficient_microvolt_per_K": {"300 K": [663, 464, 264, 49], "600 K": [697, 498, 298, 91], "900 K": [726, 528, 329, 130]}, "seebeck_coefficient_with_scattering_by_density_of_states_microvolt_per_K": {"300 K": [691, 492, 292, 49], "600 K": [699, 500, 299, 70], "900 K": [711, 513, 313, 99]}, "seebeck_coefficient_by_axis_microvolt_per_K": {"best conducting": {"300 K": [664, 465, 264, 46], "600 K": [692, 493, 293, 81], "900 K": [716, 518, 319, 115]}, "second": {"300 K": [641, 444, 255, 277], "600 K": [null, null, null, null], "900 K": [null, null, null, null]}, "third": {"300 K": [616, 418, 219, 110], "600 K": [775, 577, 387, 272], "900 K": [921, 724, 529, 349]}}, "conductivity_over_relaxation_time_1e18_per_ohm_m_s": {"300 K": [0.014, 0.14, 1.4, 12], "600 K": [0.012, 0.12, 1.1, 9.3], "900 K": [0.0085, 0.085, 0.84, 6.7]}, "conductivity_over_relaxation_time_by_axis_1e18_per_ohm_m_s": {"best conducting": {"300 K": [0.04, 0.4, 4.0, 36], "600 K": [0.034, 0.34, 3.3, 26], "900 K": [0.024, 0.24, 2.3, 18]}, "second": {"300 K": [0.00047, 0.0046, 0.043, 0.51], "600 K": [null, null, null, null], "900 K": [null, null, null, null]}, "third": {"300 K": [0.00016, 0.0016, 0.015, 0.075], "600 K": [0.00014, 0.0014, 0.013, 0.14], "900 K": [0.0002, 0.002, 0.02, 0.23]}}, "undoped_seebeck_coefficient_microvolt_per_K": {"900 K": -865}, "undoped_seebeck_coefficient_with_scattering_by_density_of_states_microvolt_per_K": {"900 K": -1016}, "undoped_seebeck_coefficient_by_axis_microvolt_per_K": {"best conducting": {"900 K": -588}, "second": {"900 K": -1052}, "third": {"900 K": -1056}}, "undoped_conductivity_over_relaxation_time_1e18_per_ohm_m_s": {"900 K": 9e-05}, "undoped_conductivity_over_relaxation_time_by_axis_1e18_per_ohm_m_s": {"best conducting": {"900 K": 0.00011}, "second": {"900 K": 8.3e-05}, "third": {"900 K": 7.8e-05}}, "undoped_carriers_of_each_sign_per_cm3": {"900 K": 940000000000000.0}, "fermi_level_below_the_valence_band_top_eV": {"300 K": [-0.15, -0.09, -0.03, 0.09], "600 K": [-0.33, -0.21, -0.09, 0.07], "900 K": [-0.54, -0.36, -0.18, 0.02]}, "conductivity_mass_in_electron_masses": {"300 K": [2.1, 2.1, 2.1, 2.3], "600 K": [2.4, 2.4, 2.5, 3.0], "900 K": [3.3, 3.3, 3.4, 4.2]}, "seebeck_mass_in_electron_masses": {"300 K": [3.7, 3.7, 3.5, 1.7], "600 K": [2.4, 2.4, 2.3, 1.6], "900 K": [2.0, 2.0, 2.0, 1.7]}, "highest_power_factor_over_relaxation_time_1e10_W_per_m_K2_s": {"300 K": 11, "600 K": 13, "900 K": 14}, "doping_at_that_power_factor_per_cm3": {"300 K": 2e+20, "600 K": 3e+20, "900 K": 5e+20}, "seebeck_coefficient_at_that_power_factor_microvolt_per_K": {"300 K": 188, "600 K": 193, "900 K": 196}, "gap_of_these_bands_eV": 1.86}, "structure": {"cell": {"a": 10.424, "b": 5.847, "c": 14.478, "beta": 110.06}, "sites": [["Ba", "4e", 0.0799, 0.2438, 0.4384], ["Ba", "4e", 0.2461, 0.7436, 0.3092], ["In", "4e", 0.0821, 0.2433, 0.1864], ["In", "4e", 0.2729, 0.7496, 0.5701], ["In", "4e", 0.3784, 0.2457, 0.6929], ["In", "4e", 0.4445, 0.2462, 0.4462], ["O", "4e", 0.0089, 0.0175, 0.2677], ["O", "4e", 0.0914, 0.6948, 0.4463], ["O", "4e", 0.1881, 0.0419, 0.6149], ["O", "4e", 0.2155, 0.5069, 0.6543], ["O", "4e", 0.2833, 0.2025, 0.8168], ["O", "4e", 0.367, 0.5755, 0.9803], ["O", "4e", 0.419, 0.0523, 0.065], ["O", "4e", 0.4614, 0.5958, 0.1917]], "relaxed_in": "r²SCAN", "starting_structure": "a calculated one from the Materials Project"}, "ground_state": {"method": "r²SCAN", "program": "dft", "energy_above_hull_meV_per_atom": 20, "magnetic_order": "none"}, "notes_on_the_results": {"notes": ["The bands have a gap of 1.86 eV, against a gap of 1.86 eV without spin–orbit coupling.", "The sums count the calculated bands' states within 1.2 eV of the band edges, with BoltzTraP2's limit on the Fermi function's argument (fd._FD_XMAX) set to 60. For the second set, our script finds the mean squared velocity at each energy in bins of 0.005 meV, on up to eight randomly shifted k-meshes.", "BoltzTraP2 interpolated the bands from 1,107 k-points that symmetry leaves distinct, and misses further points near the edges by about 1 meV. The crystal's lattice planes lie up to 13.6 Å apart, so each k-point near a band edge was put on a line of 16 across the zone, at right angles to those planes. As a check, the sums were repeated with lines of half as many, and with a Fourier series that is smoother from one line to the next, each time with other random shifts. That changes the given tables of Seebeck coefficients and conductivities by 4% or less, with a coefficient's size taken as at least 86 μV/K and at most 500. Any that it changes by over 5%, or doesn't give, is null, as is an axis's coefficient wherever its conductivity is. So is any mass or power factor that rests on one, or itself changes by over 10%, or whose best doping isn't settled.", "The undoped values hang on the gap, and the coefficient above all on the assumption that electrons and holes have the same relaxation time. At 900 K they hold only for a perfect crystal, since a real one's defects can outnumber so few carriers. At 300 and 600 K so few carriers cross the gap that they aren't given.", "The values without an axis are for grains of all orientations side by side. In so low a symmetry the axes are the conductivity's principal ones, which are found anew at each doping and temperature. It can conduct under 5% as well along the second and along the third as it does at best, so the coefficient there is of little use.", "The remaining notes are on the crystal's structure and ground state.", "The crystal lies 20 meV per atom above another structure of this formula, one from OQMD in space group P2_1/m."]}, "run_times": {"this_property": ["r²SCAN+SOC single point with band energies, 4 runs (56 atoms, 12 k-points): from 1.8 min (bands at 18 k-points) to 3.9 min (bands at 70 k-points) on 16 vCPUs (AMD EPYC), summing to 11 min.", "r²SCAN+SOC single point with band energies, 11 runs (56 atoms, 12 k-points): from 4.5 min (bands at 86 k-points) to 18 min (bands at 87 k-points) on 16 vCPUs (Intel Xeon), summing to 1.8 h.", "BoltzTraP2, band interpolation and Boltzmann transport, 3 runs (56 atoms, 42 bands): from 19 s (559 irreducible k-points) to 54 s (1,107 irreducible k-points) on 4 vCPUs (AMD EPYC), summing to 1.7 min.", "Together these used 32 vCPU-hours."]}}